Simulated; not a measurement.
{"material": "amorphous Be₀.₉Ti₀.₁O₁.₁ on monolayer WSe₂", "family": "amorphous insulators on monolayer channels", "design": {"channel": "WSe2", "host": "Be", "guest": "Ti", "share": 0.1, "nitrogen": 0}, "what": "one periodic stack of amorphous Be₀.₉Ti₀.₁O₁.₁ and monolayer WSe₂, with two interfaces", "formula": "Be72Ti8W12H8O92Se24", "method": "A stack is periodic, with one perfect trigonal prismatic sheet of 12 formula units between the two faces of a film of the insulator. The film was melted and quenched alone by the learned potential PET-MAD, with every mass set to 25 u, and four hydrogens on each face, which extra anions balance (two H₂O in an oxide). Restraints kept it within 21 Å, the anions apart, and each hydrogen on an anion near its face. That potential, with D3's dispersion, laid the sheet on the film and set the stack's height. Then r²SCAN+rVV10 relaxed its atoms for up to about eight steps at Γ, and r²SCAN at one other k-point lined up the sheet and the film's middle by the potentials at their atoms. The insulator's edges are medians over 6 cells of the glass alone, which PET-MAD quenched and r²SCAN relaxed. They are from PBE0 with 1/ε∞ of exact exchange, in one snapshot of PET-MAD's zero-point and 300 K vibrations. The sheet is cut from the 2H crystal, as r²SCAN+rVV10 relaxes that. Its edges are the free sheet's in HSE06, each moved as spin–orbit coupling moves r²SCAN's. The code is our DFT code, but for the crystal, the spin–orbit shifts and the glass's ε∞, which are VASP's.", "check_against_measurements": {"summary": "This method failed its check, against 20 barriers for holes by photoemission on MoS₂ and WS₂ of one or more layers. A change of insulator was 1.31 eV off (root mean square), where 0.5 was allowed and predicting no change gives 1.28. The values were 1.0 eV off, and the worst, one each of TiO₂ and ZnO, 2.5 eV. Three changes of channel on silica were 0.95 eV off, against 0.57. Six conduction edges by internal photoemission were from 0.4 eV too low to 1.4 eV too high. These figures are from before hydrogen was tethered to the anions in the melt. The channel's gap, which the barrier for electrons subtracts, is unchecked, as are the density, the permittivity and the bonds.", "properties": {}}, "caveats": ["The barriers rest on the dipoles of the film's faces, which the potential and the assumed amount of hydrogen set, and the standard errors leave that out. The potential feels no long-range field, and nothing keeps a film unpolarised. So a stack's barriers are for the film's middle, between faces whose own can differ by 2 eV. An insulator that is grown on a sheet may meet it quite differently, and its screening of the sheet's gap isn't included.", "A stack has a gap if r²SCAN gives it over 0.3 eV at its one k-point. The others are averaged in, and the mean is unsound if they are the majority.", "By our own rule, a cell is partly crystallised if its cations' strongest Bragg peak is over half a perfect crystal's. Glassy ones have 0.15 to 0.4 of it, and some lie between.", "The hybrid's gaps of these glasses can miss those of real films by about 2 eV either way. Silica's is 9.9 eV against a measured 8.9 (Afanas'ev and Stesmans, 2000).", "The quick quench leaves defects in some films, such as molecules of water, or silicon with under four anions."], "this_stack": {"electron_barrier_ev": 1.624, "hole_barrier_ev": 3.292, "r2scan_gap_at_one_k_point_ev": 1.797}, "mean_of_all_stacks": {"electron_barrier_ev": 1.904, "hole_barrier_ev": 3.011, "percent_with_a_gap": 100.0}, "partly_crystallised": false, "strongest_bragg_peak_of_the_cations": 0.166, "closest_pair_across_without_hydrogen": {"atoms": "Se–O", "angstrom": 2.98}, "hydrogens_on_no_anion": 0, "oxygens_with_two_or_more_hydrogens": 0, "quench_ps": 15.3, "structure_from_learned_potential": {"lattice_angstrom": [[11.424, 0.0, 0.0], [-5.712, 9.894, 0.0], [0.0, 0.0, 22.582]], "sites_fractional": [["W", 0.1357, 0.645, 0.0724], ["Se", 0.8055, 0.3143, 0.0004], ["Se", 0.8042, 0.3137, 0.147], ["W", 0.3032, 0.9797, 0.0731], ["Se", 0.9702, 0.6469, 0.9996], ["Se", 0.9719, 0.6464, 0.1475], ["W", 0.1382, 0.1468, 0.0747], ["Se", 0.8048, 0.8133, 0.0006], ["Se", 0.8047, 0.8133, 0.1482], ["W", 0.3052, 0.4808, 0.0738], ["Se", 0.9734, 0.1476, 0.001], ["Se", 0.9714, 0.1474, 0.1482], ["W", 0.4725, 0.8135, 0.0729], ["Se", 0.1386, 0.4794, 0.9995], ["Se", 0.138, 0.4811, 0.1473], ["W", 0.4717, 0.3142, 0.0741], ["Se", 0.1367, 0.9801, 0.0003], ["Se", 0.1383, 0.9796, 0.1482], ["W", 0.6382, 0.6472, 0.0743], ["Se", 0.3047, 0.3131, 0.0003], ["Se", 0.3055, 0.3148, 0.1478], ["W", 0.8062, 0.9806, 0.0741], ["Se", 0.4722, 0.6466, 0.9998], ["Se", 0.4715, 0.6479, 0.1474], ["W", 0.6387, 0.1472, 0.0736], ["Se", 0.3046, 0.8133, 0.9992], ["Se", 0.3019, 0.8105, 0.1444], ["W", 0.8052, 0.481, 0.074], ["Se", 0.4708, 0.1461, 0.0006], ["Se", 0.4711, 0.1461, 0.1466], ["W", 0.9711, 0.813, 0.0742], ["Se", 0.6383, 0.4812, 0.0008], ["Se", 0.6385, 0.4805, 0.148], ["W", 0.9721, 0.3139, 0.074], ["Se", 0.6399, 0.9813, 0.0], ["Se", 0.6391, 0.9805, 0.1466], ["Be", 0.6639, 0.4258, 0.8271], ["O", 0.9957, 0.3958, 0.4466], ["Be", 0.7563, 0.3856, 0.7268], ["O", 0.3278, 0.8712, 0.5071], ["O", 0.4851, 0.9159, 0.3589], ["Ti", 0.3352, 0.167, 0.665], ["O", 0.0423, 0.5383, 0.348], ["O", 0.3239, 0.2508, 0.4033], ["Be", 0.321, 0.3668, 0.3665], ["O", 0.8143, 0.8116, 0.5197], ["O", 0.1838, 0.0066, 0.8529], ["O", 0.5769, 0.7299, 0.4662], ["O", 0.1254, 0.258, 0.4587], ["O", 0.4106, 0.5469, 0.6094], ["O", 0.8744, 0.1505, 0.4957], ["Be", 0.6382, 0.8512, 0.8032], ["O", 0.4907, 0.8324, 0.7766], ["O", 0.3434, 0.6285, 0.7155], ["O", 0.4494, 0.0555, 0.8207], ["Be", 0.9131, 0.0891, 0.6221], ["O", 0.6547, 0.6297, 0.3089], ["Be", 0.4276, 0.2097, 0.4366], ["O", 0.9961, 0.6225, 0.7682], ["O", 0.7386, 0.2834, 0.6787], ["O", 0.3821, 0.7039, 0.5322], ["Be", 0.4474, 0.6003, 0.4407], ["Be", 0.8398, 0.2359, 0.3337], ["O", 0.8892, 0.5704, 0.4211], ["Be", 0.5425, 0.4984, 0.3403], ["O", 0.023, 0.2115, 0.5876], ["Be", 0.134, 0.6906, 0.3316], ["O", 0.6482, 0.5567, 0.5049], ["Be", 0.7776, 0.2546, 0.8085], ["O", 0.262, 0.8722, 0.7732], ["O", 0.2812, 0.2742, 0.815], ["Be", 0.0173, 0.2177, 0.8204], ["O", 0.2153, 0.6358, 0.8186], ["O", 0.829, 0.7321, 0.7159], ["O", 0.0909, 0.8245, 0.6813], ["Be", 0.9353, 0.6022, 0.8425], ["Be", 0.0751, 0.482, 0.5038], ["O", 0.8473, 0.205, 0.7664], ["O", 0.1418, 0.4612, 0.6444], ["O", 0.6974, 0.0984, 0.3106], ["O", 0.5502, 0.4311, 0.7872], ["Be", 0.9161, 0.9357, 0.4881], ["Be", 0.1909, 0.8601, 0.6237], ["O", 0.4934, 0.1241, 0.5522], ["O", 0.77, 0.9288, 0.7488], ["Be", 0.2349, 0.3821, 0.491], ["O", 0.9179, 0.1153, 0.8675], ["Be", 0.0444, 0.8695, 0.8579], ["Be", 0.038, 0.8495, 0.3838], ["Be", 0.6124, 0.738, 0.3171], ["Be", 0.3879, 0.1691, 0.536], ["O", 0.1488, 0.9035, 0.5641], ["O", 0.7012, 0.6543, 0.6123], ["O", 0.1234, 0.3712, 0.8348], ["Ti", 0.496, 0.0659, 0.3225], ["Be", 0.1204, 0.5897, 0.6391], ["Be", 0.8017, 0.8041, 0.5884], ["O", 0.2224, 0.7348, 0.6168], ["O", 0.5087, 0.2963, 0.6732], ["O", 0.5477, 0.5594, 0.7016], ["Be", 0.2703, 0.4034, 0.8248], ["O", 0.5332, 0.1757, 0.3992], ["Be", 0.3036, 0.7674, 0.5621], ["Be", 0.1913, 0.192, 0.7548], ["Ti", 0.9874, 0.6715, 0.4831], ["O", 0.7045, 0.1677, 0.8638], ["O", 0.6612, 0.7093, 0.8033], ["Be", 0.7099, 0.0803, 0.4911], ["O", 0.705, 0.874, 0.3468], ["O", 0.4658, 0.7003, 0.302], ["Be", 0.4167, 0.9188, 0.7909], ["Be", 0.5315, 0.8078, 0.5071], ["Ti", 0.3049, 0.5853, 0.3481], ["Be", 0.6446, 0.3189, 0.3549], ["O", 0.4406, 0.5208, 0.38], ["O", 0.1271, 0.819, 0.3383], ["O", 0.8271, 0.0993, 0.6721], ["O", 0.4939, 0.3, 0.4959], ["O", 0.7379, 0.3576, 0.7911], ["O", 0.062, 0.7477, 0.858], ["O", 0.1855, 0.4507, 0.5346], ["O", 0.9029, 0.9878, 0.4271], ["Be", 0.5317, 0.5604, 0.785], ["O", 0.7184, 0.2394, 0.4907], ["Be", 0.7259, 0.549, 0.5606], ["Be", 0.6834, 0.2018, 0.4225], ["Be", 0.9309, 0.4569, 0.4006], ["Be", 0.8294, 0.8843, 0.3774], ["Be", 0.5085, 0.4407, 0.496], ["O", 0.5748, 0.2502, 0.2925], ["Be", 0.4192, 0.8125, 0.3014], ["Be", 0.2898, 0.7171, 0.4744], ["O", 0.2896, 0.0774, 0.4757], ["Be", 0.559, 0.4262, 0.7188], ["O", 0.729, 0.4894, 0.6927], ["O", 0.5878, 0.9571, 0.5217], ["Be", 0.2955, 0.02, 0.805], ["O", 0.9691, 0.5516, 0.6453], ["Be", 0.2149, 0.9192, 0.5001], ["O", 0.5742, 0.3023, 0.8774], ["Be", 0.6455, 0.9685, 0.3646], ["Be", 0.0618, 0.3193, 0.4022], ["O", 0.7027, 0.0664, 0.4197], ["Be", 0.682, 0.7, 0.493], ["Be", 0.9347, 0.4729, 0.2984], ["O", 0.0381, 0.1473, 0.7641], ["O", 0.3375, 0.076, 0.3018], ["Be", 0.6599, 0.3445, 0.6456], ["O", 0.2633, 0.7027, 0.3065], ["O", 0.8491, 0.932, 0.6235], ["O", 0.8809, 0.7825, 0.3705], ["Be", 0.0648, 0.365, 0.5882], ["O", 0.9131, 0.3337, 0.2753], ["Be", 0.8789, 0.2969, 0.4989], ["O", 0.3302, 0.6482, 0.4234], ["Be", 0.707, 0.6149, 0.6808], ["Be", 0.8526, 0.9588, 0.862], ["O", 0.7842, 0.3213, 0.3739], ["Be", 0.2006, 0.9714, 0.3274], ["Be", 0.1507, 0.7297, 0.8068], ["O", 0.2671, 0.3, 0.6955], ["Be", 0.4788, 0.7671, 0.7116], ["Be", 0.8625, 0.1042, 0.4233], ["O", 0.9728, 0.486, 0.8655], ["O", 0.1978, 0.3957, 0.3564], ["O", 0.0768, 0.8456, 0.4539], ["Be", 0.5688, 0.1681, 0.8548], ["Ti", 0.2989, 0.472, 0.6737], ["Be", 0.1059, 0.4956, 0.8404], ["O", 0.1178, 0.0157, 0.3667], ["Be", 0.3483, 0.5538, 0.548], ["O", 0.2809, 0.166, 0.585], ["Be", 0.3404, 0.6405, 0.7884], ["Be", 0.8816, 0.4788, 0.5853], ["Be", 0.1489, 0.037, 0.5623], ["O", 0.6984, 0.921, 0.8628], ["O", 0.7842, 0.5749, 0.8508], ["O", 0.5878, 0.798, 0.6646], ["O", 0.2473, 0.0829, 0.7421], ["Ti", 0.7898, 0.6007, 0.3458], ["O", 0.6302, 0.444, 0.371], ["Be", 0.7739, 0.798, 0.7555], ["Be", 0.7639, 0.0755, 0.8682], ["O", 0.8981, 0.8523, 0.8553], ["O", 0.9527, 0.4011, 0.5539], ["O", 0.3918, 0.5422, 0.81], ["Be", 0.7411, 0.9252, 0.6737], ["O", 0.8557, 0.5469, 0.2884], ["Be", 0.222, 0.9338, 0.7161], ["Be", 0.5575, 0.6485, 0.642], ["O", 0.9375, 0.2049, 0.371], ["O", 0.702, 0.3946, 0.5801], ["Be", 0.4746, 0.9933, 0.5277], ["Be", 0.6181, 0.2688, 0.5316], ["O", 0.3901, 0.477, 0.4922], ["O", 0.8877, 0.609, 0.5492], ["O", 0.0516, 0.0485, 0.5161], ["O", 0.3181, 0.9978, 0.6581], ["Ti", 0.1604, 0.1107, 0.435], ["O", 0.1307, 0.6386, 0.4916], ["Be", 0.8872, 0.0922, 0.7426], ["Ti", 0.9478, 0.6629, 0.7016], ["Be", 0.8, 0.204, 0.7009], ["Be", 0.0126, 0.1681, 0.5209], ["O", 0.4061, 0.3562, 0.2985], ["O", 0.4579, 0.938, 0.2559], ["Be", 0.7757, 0.7025, 0.8441], ["Be", 0.4323, 0.2312, 0.2919], ["H", 0.3854, 0.3868, 0.2621], ["H", 0.702, 0.0728, 0.2704], ["H", 0.3922, 0.9251, 0.2261], ["H", 0.9975, 0.3356, 0.2702], ["H", 0.6158, 0.3304, 0.9155], ["H", 0.9085, 0.4089, 0.8879], ["H", 0.1884, 0.0935, 0.8541], ["H", 0.3785, 0.3076, 0.8092]]}, "structure_after_r2scan": {"lattice_angstrom": [[11.424, 0.0, 0.0], [-5.712, 9.894, 0.0], [0.0, 0.0, 22.582]], "sites_fractional": [["W", 0.0975, 0.7254, 0.0743], ["Se", 0.7678, 0.3955, 0.001], ["Se", 0.7659, 0.3933, 0.1483], ["W", 0.265, 0.0606, 0.0743], ["Se", 0.9324, 0.7264, 0.0003], ["Se", 0.932, 0.7266, 0.149], ["W", 0.0996, 0.2266, 0.0733], ["Se", 0.7672, 0.8925, 0.0003], ["Se", 0.7657, 0.8942, 0.1476], ["W", 0.2662, 0.5609, 0.0741], ["Se", 0.9343, 0.2291, 0.9992], ["Se", 0.9331, 0.2255, 0.1468], ["W", 0.433, 0.8934, 0.0737], ["Se", 0.1002, 0.5611, 0.0002], ["Se", 0.0991, 0.5598, 0.1488], ["W", 0.4331, 0.3942, 0.0743], ["Se", 0.0991, 0.0595, 0.9996], ["Se", 0.099, 0.0609, 0.1483], ["W", 0.5988, 0.7262, 0.0739], ["Se", 0.2671, 0.3945, 0.9999], ["Se", 0.2655, 0.3934, 0.1481], ["W", 0.7671, 0.061, 0.0726], ["Se", 0.4326, 0.7268, 0.9995], ["Se", 0.4329, 0.7268, 0.1476], ["W", 0.5994, 0.2275, 0.0738], ["Se", 0.2647, 0.8929, 0.0002], ["Se", 0.2641, 0.893, 0.1469], ["W", 0.7659, 0.5611, 0.0747], ["Se", 0.4304, 0.2265, 0.0006], ["Se", 0.4327, 0.2268, 0.1483], ["W", 0.9335, 0.8933, 0.0744], ["Se", 0.5995, 0.5599, 0.9999], ["Se", 0.5993, 0.5608, 0.1487], ["W", 0.9337, 0.3939, 0.0744], ["Se", 0.598, 0.06, 0.9995], ["Se", 0.6024, 0.0623, 0.1464], ["Be", 0.6698, 0.409, 0.8268], ["O", 0.0027, 0.3798, 0.4461], ["Be", 0.7622, 0.3672, 0.726], ["O", 0.3361, 0.8557, 0.5071], ["O", 0.4926, 0.9018, 0.3583], ["Ti", 0.3421, 0.1503, 0.6656], ["O", 0.0453, 0.5192, 0.3472], ["O", 0.3324, 0.235, 0.4035], ["Be", 0.3306, 0.3517, 0.3667], ["O", 0.8235, 0.7955, 0.5195], ["O", 0.19, 0.9875, 0.8547], ["O", 0.5862, 0.7144, 0.4663], ["O", 0.1334, 0.2419, 0.4587], ["O", 0.4199, 0.5308, 0.609], ["O", 0.8829, 0.1346, 0.4952], ["Be", 0.6484, 0.8416, 0.8021], ["O", 0.5061, 0.8271, 0.7741], ["O", 0.3535, 0.6168, 0.7152], ["O", 0.4588, 0.0411, 0.8219], ["Be", 0.9236, 0.0741, 0.6222], ["O", 0.6627, 0.6149, 0.3084], ["Be", 0.4362, 0.1932, 0.4363], ["O", 0.0041, 0.6064, 0.7676], ["O", 0.7436, 0.2645, 0.6778], ["O", 0.3913, 0.6886, 0.5325], ["Be", 0.4565, 0.5852, 0.4404], ["Be", 0.845, 0.2197, 0.3326], ["O", 0.895, 0.5523, 0.421], ["Be", 0.5509, 0.4829, 0.3388], ["O", 0.0333, 0.1961, 0.5871], ["Be", 0.1385, 0.6714, 0.3319], ["O", 0.6567, 0.5402, 0.5043], ["Be", 0.7891, 0.2431, 0.8093], ["O", 0.2702, 0.8567, 0.7742], ["O", 0.2898, 0.2571, 0.8167], ["Be", 0.0314, 0.2004, 0.825], ["O", 0.2206, 0.6167, 0.8181], ["O", 0.8355, 0.7145, 0.7159], ["O", 0.0999, 0.8091, 0.6819], ["Be", 0.9404, 0.5836, 0.8424], ["Be", 0.0832, 0.4661, 0.5034], ["O", 0.8516, 0.187, 0.7663], ["O", 0.1527, 0.4465, 0.6442], ["O", 0.7033, 0.0811, 0.3091], ["O", 0.5567, 0.4149, 0.787], ["Be", 0.9245, 0.9199, 0.4876], ["Be", 0.1994, 0.8444, 0.6243], ["O", 0.501, 0.1082, 0.5525], ["O", 0.7812, 0.9135, 0.7484], ["Be", 0.2434, 0.3667, 0.4904], ["O", 0.9298, 0.0992, 0.8714], ["Be", 0.0501, 0.8503, 0.8598], ["Be", 0.0455, 0.8326, 0.3844], ["Be", 0.621, 0.7233, 0.3163], ["Be", 0.3953, 0.1527, 0.5362], ["O", 0.1568, 0.8879, 0.5646], ["O", 0.7101, 0.6386, 0.6118], ["O", 0.1333, 0.3545, 0.8382], ["Ti", 0.5, 0.0478, 0.3197], ["Be", 0.1303, 0.5742, 0.6397], ["Be", 0.8118, 0.7885, 0.5883], ["O", 0.2312, 0.7193, 0.6168], ["O", 0.5157, 0.2811, 0.6727], ["O", 0.5551, 0.5428, 0.7008], ["Be", 0.2794, 0.3861, 0.8269], ["O", 0.5401, 0.1597, 0.3987], ["Be", 0.3142, 0.7532, 0.5627], ["Be", 0.1997, 0.176, 0.7563], ["Ti", 0.994, 0.6535, 0.4827], ["O", 0.7188, 0.1587, 0.8656], ["O", 0.6684, 0.6935, 0.8036], ["Be", 0.7182, 0.0638, 0.4905], ["O", 0.7135, 0.8591, 0.3463], ["O", 0.4746, 0.6863, 0.302], ["Be", 0.428, 0.9061, 0.7906], ["Be", 0.5406, 0.7925, 0.5069], ["Ti", 0.3148, 0.5697, 0.3482], ["Be", 0.6485, 0.3003, 0.3547], ["O", 0.4505, 0.5058, 0.3797], ["O", 0.1326, 0.8009, 0.338], ["O", 0.8369, 0.0841, 0.6717], ["O", 0.5011, 0.2835, 0.4956], ["O", 0.7418, 0.3395, 0.79], ["O", 0.0676, 0.7282, 0.8583], ["O", 0.1943, 0.4356, 0.5339], ["O", 0.9114, 0.9728, 0.4266], ["Be", 0.5394, 0.5447, 0.7852], ["O", 0.7258, 0.2232, 0.4902], ["Be", 0.7339, 0.5327, 0.5603], ["Be", 0.6895, 0.185, 0.422], ["Be", 0.9356, 0.4387, 0.3999], ["Be", 0.8368, 0.8682, 0.3772], ["Be", 0.5163, 0.4244, 0.4955], ["O", 0.58, 0.2318, 0.292], ["Be", 0.4244, 0.7954, 0.3014], ["Be", 0.2975, 0.7002, 0.4747], ["O", 0.2968, 0.0605, 0.4759], ["Be", 0.5643, 0.409, 0.7186], ["O", 0.7369, 0.4724, 0.692], ["O", 0.5964, 0.9418, 0.5214], ["Be", 0.3036, 0.0015, 0.8081], ["O", 0.9787, 0.5362, 0.6453], ["Be", 0.2222, 0.9023, 0.5006], ["O", 0.5828, 0.2871, 0.8781], ["Be", 0.6534, 0.9533, 0.3634], ["Be", 0.0689, 0.305, 0.401], ["O", 0.7111, 0.051, 0.4188], ["Be", 0.6914, 0.6841, 0.4925], ["Be", 0.9398, 0.4577, 0.2969], ["O", 0.0471, 0.1329, 0.7666], ["O", 0.342, 0.0593, 0.3005], ["Be", 0.6663, 0.3276, 0.645], ["O", 0.2695, 0.6843, 0.3083], ["O", 0.861, 0.9169, 0.6232], ["O", 0.8883, 0.7664, 0.3715], ["Be", 0.0749, 0.3498, 0.5883], ["O", 0.9126, 0.3174, 0.2738], ["Be", 0.8863, 0.2807, 0.4989], ["O", 0.3397, 0.633, 0.4236], ["Be", 0.7145, 0.5978, 0.6804], ["Be", 0.8597, 0.9421, 0.8649], ["O", 0.7894, 0.3042, 0.3734], ["Be", 0.2061, 0.9535, 0.3264], ["Be", 0.1572, 0.7123, 0.8069], ["O", 0.2766, 0.2863, 0.6964], ["Be", 0.4894, 0.7561, 0.7109], ["Be", 0.8709, 0.0893, 0.4221], ["O", 0.9742, 0.4626, 0.8625], ["O", 0.2071, 0.3804, 0.3576], ["O", 0.0844, 0.8278, 0.4542], ["Be", 0.5806, 0.1551, 0.8553], ["Ti", 0.3107, 0.4581, 0.6743], ["Be", 0.1117, 0.4767, 0.841], ["O", 0.1258, 0.9983, 0.3672], ["Be", 0.357, 0.5381, 0.5481], ["O", 0.2882, 0.1501, 0.5853], ["Be", 0.3408, 0.616, 0.787], ["Be", 0.8911, 0.4634, 0.5857], ["Be", 0.156, 0.0209, 0.5627], ["O", 0.7077, 0.9105, 0.8617], ["O", 0.7903, 0.5576, 0.8506], ["O", 0.5983, 0.783, 0.6641], ["O", 0.2541, 0.0673, 0.7421], ["Ti", 0.7973, 0.5851, 0.3452], ["O", 0.6375, 0.4277, 0.3697], ["Be", 0.7818, 0.7811, 0.756], ["Be", 0.7763, 0.0646, 0.869], ["O", 0.9037, 0.8345, 0.8577], ["O", 0.9613, 0.3855, 0.5538], ["O", 0.3979, 0.5241, 0.809], ["Be", 0.7523, 0.9101, 0.6737], ["O", 0.8646, 0.5356, 0.2871], ["Be", 0.2307, 0.9189, 0.7169], ["Be", 0.5666, 0.6337, 0.6414], ["O", 0.9449, 0.1903, 0.3696], ["O", 0.7092, 0.3785, 0.5796], ["Be", 0.4831, 0.9781, 0.5277], ["Be", 0.6258, 0.2529, 0.5313], ["O", 0.3986, 0.4614, 0.4917], ["O", 0.8962, 0.5936, 0.5495], ["O", 0.0602, 0.0322, 0.5155], ["O", 0.3269, 0.9822, 0.6587], ["Ti", 0.1689, 0.0951, 0.4351], ["O", 0.1383, 0.6219, 0.4909], ["Be", 0.8969, 0.0785, 0.744], ["Ti", 0.9556, 0.6473, 0.7014], ["Be", 0.8052, 0.1854, 0.7009], ["Be", 0.0209, 0.1522, 0.5205], ["O", 0.4136, 0.3411, 0.2979], ["O", 0.4545, 0.9155, 0.2554], ["Be", 0.7812, 0.6853, 0.8452], ["Be", 0.4376, 0.2149, 0.2888], ["H", 0.3887, 0.3721, 0.2627], ["H", 0.7123, 0.059, 0.2688], ["H", 0.388, 0.9038, 0.2258], ["H", 0.9945, 0.3164, 0.2648], ["H", 0.634, 0.318, 0.9143], ["H", 0.9175, 0.3947, 0.8906], ["H", 0.1956, 0.0749, 0.8573], ["H", 0.3872, 0.2909, 0.8104]]}, "definitions": "The barrier for holes is the channel's valence edge less the insulator's, and that for electrons is the insulator's conduction edge less the channel's. By our own rule, the glass's valence edge passes over one filled level for every 20 anions, which in oxides usually puts it 0.2 to 0.7 eV under the highest, and with nitrogen can put it further. Its conduction edge passes over up to as many empty levels that are spread over fewer than ten atoms.", "run_times": ["r²SCAN and HSE06 on the channel in our DFT code, 2 runs (3 to 12 atoms): 24 to 45 s each on 16 vCPUs (AMD EPYC, Intel Xeon).", "melt, quench and vibrations of the glass with PET-MAD, 6 runs (143 atoms): 4,485 to 5,767 s each on 4 vCPUs (AMD EPYC).", "r²SCAN relaxation of the glass in our DFT code, 6 runs (143 atoms): 129 to 551 s each on 16 vCPUs (AMD EPYC, Intel Xeon).", "levels of the glass in our DFT code, once with HSE06 and twice with dielectric-dependent PBE0, 6 runs (143 atoms): 207 to 788 s each on 16 vCPUs (AMD EPYC, Intel Xeon).", "melt and quench of the film with PET-MAD, 16 runs (180 atoms): 1,360 to 6,644 s each on 4 vCPUs (AMD EPYC, Intel Xeon).", "relaxation of the sheet on the film with PET-MAD and D3, 16 runs (216 atoms): 603 to 1,295 s each on 4 vCPUs (AMD EPYC).", "r²SCAN+rVV10 relaxation of the stack in our DFT code, 16 runs (216 atoms): 62 to 134 s each on 16 vCPUs (AMD EPYC, Intel Xeon)."]}